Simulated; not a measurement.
{"formula": "Ag3CuS2", "space_group": "I4_1/a", "property": "infrared spectrum", "method": {"name": "r²SCAN, from the harmonic vibrations at Γ and the Born charges", "program": "dft", "known_error": "In our tests of r²SCAN on 200 measured infrared and Raman lines of 41 crystals, half of the frequencies were within 1.6% and nine in ten within 7%, soft ones worst, but no intensity was compared with a measurement."}, "notes": ["By symmetry, the optical modes are 7Ag + 7Bg + 8Eg, seen in Raman spectra alone; 9Au + 10Eu, seen in infrared spectra alone; and 10Bu, seen in neither.", "Only a few kinds of bond are examined in naming a mode's motion, so it may also stretch others.", "The lines are at their harmonic, transverse frequencies. Stability away from Γ wasn't calculated. Intensities are areas, averaged over directions and for a mole of the formula as it's written. A relative one has the largest as 100, and is null where symmetry forbids the line. Brackets give the direction of the field that is absorbed. Only the main shares of the kinetic energy are given.", "The remaining notes are on the crystal's structure and ground state.", "r²SCAN puts Cu's and Ag's filled d levels too high, so such a compound's gap is typically 0.6 to 1.1 eV too narrow, and can close."], "caution": "Some of these results are doubtful; see the notes after them.", "values": {"infrared_active_lines": 19, "strongest_line_cm-1": 213, "its_intensity_km_per_mol": 266, "total_intensity_km_per_mol": 717, "highest_polar_longitudinal_frequency_cm-1": 380, "lines": [{"frequency_cm-1": 2, "symmetry": "Bu", "relative_intensity": null, "raman_active": false, "kinetic_energy": "Ag 91%"}, {"frequency_cm-1": 21, "symmetry": "Eu (⊥ c)", "relative_intensity": 0, "raman_active": false, "kinetic_energy": "Ag 75%"}, {"frequency_cm-1": 25, "symmetry": "Au (∥ c)", "relative_intensity": 0, "raman_active": false, "kinetic_energy": "Ag 99%"}, {"frequency_cm-1": 27, "symmetry": "Eu (⊥ c)", "relative_intensity": 3, "raman_active": false, "kinetic_energy": "Ag 91%"}, {"frequency_cm-1": 32, "symmetry": "Bu", "relative_intensity": null, "raman_active": false, "kinetic_energy": "Ag 95%"}, {"frequency_cm-1": 35, "symmetry": "Au (∥ c)", "relative_intensity": 0, "raman_active": false, "kinetic_energy": "Ag 99%"}, {"frequency_cm-1": 38, "symmetry": "Bu", "relative_intensity": null, "raman_active": false, "kinetic_energy": "Ag 97%"}, {"frequency_cm-1": 39, "symmetry": "Ag", "relative_intensity": null, "raman_active": true, "kinetic_energy": "Ag 86%"}, {"frequency_cm-1": 40, "symmetry": "Eu (⊥ c)", "relative_intensity": 3, "raman_active": false, "kinetic_energy": "Ag 89%"}, {"frequency_cm-1": 45, "symmetry": "Au (∥ c)", "relative_intensity": 3, "raman_active": false, "kinetic_energy": "Ag 95%"}, {"frequency_cm-1": 47, "symmetry": "Eu (⊥ c)", "relative_intensity": 5, "raman_active": false, "kinetic_energy": "Ag 83%"}, {"frequency_cm-1": 48, "symmetry": "Eg", "relative_intensity": null, "raman_active": true, "kinetic_energy": "Ag 54%, Cu 24%, S 22%"}, {"frequency_cm-1": 49, "symmetry": "Bg", "relative_intensity": null, "raman_active": true, "kinetic_energy": "Ag 74%, Cu 16%"}, {"frequency_cm-1": 51, "symmetry": "Bu", "relative_intensity": null, "raman_active": false, "kinetic_energy": "Ag 94%"}, {"frequency_cm-1": 52, "symmetry": "Eg", "relative_intensity": null, "raman_active": true, "kinetic_energy": "Ag 59%, Cu 22%, S 19%"}, {"frequency_cm-1": 59, "symmetry": "Ag", "relative_intensity": null, "raman_active": true, "kinetic_energy": "Ag 53%, Cu 45%"}, {"frequency_cm-1": 60, "symmetry": "Eg", "relative_intensity": null, "raman_active": true, "kinetic_energy": "Ag 78%"}, {"frequency_cm-1": 64, "symmetry": "Bg", "relative_intensity": null, "raman_active": true, "kinetic_energy": "Ag 69%, Cu 29%"}, {"frequency_cm-1": 64, "symmetry": "Ag", "relative_intensity": null, "raman_active": true, "kinetic_energy": "Ag 97%"}, {"frequency_cm-1": 65, "symmetry": "Au (∥ c)", "relative_intensity": 7, "raman_active": false, "kinetic_energy": "Ag 71%, Cu 26%"}, {"frequency_cm-1": 67, "symmetry": "Eu (⊥ c)", "relative_intensity": 18, "raman_active": false, "kinetic_energy": "Ag 45%, Cu 28%, S 27%"}, {"frequency_cm-1": 76, "symmetry": "Bu", "relative_intensity": null, "raman_active": false, "kinetic_energy": "Cu 88%"}, {"frequency_cm-1": 78, "symmetry": "Bg", "relative_intensity": null, "raman_active": true, "kinetic_energy": "Ag 69%, Cu 23%"}, {"frequency_cm-1": 83, "symmetry": "Ag", "relative_intensity": null, "raman_active": true, "kinetic_energy": "Cu 52%, Ag 43%"}, {"frequency_cm-1": 89, "symmetry": "Au (∥ c)", "relative_intensity": 1, "raman_active": false, "kinetic_energy": "Cu 54%, Ag 43%"}, {"frequency_cm-1": 90, "symmetry": "Bu", "relative_intensity": null, "raman_active": false, "kinetic_energy": "Ag 83%"}, {"frequency_cm-1": 95, "symmetry": "Bg", "relative_intensity": null, "raman_active": true, "kinetic_energy": "Ag 65%, Cu 31%"}, {"frequency_cm-1": 102, "symmetry": "Eu (⊥ c)", "relative_intensity": 2, "raman_active": false, "kinetic_energy": "Ag 79%"}, {"frequency_cm-1": 105, "symmetry": "Eg", "relative_intensity": null, "raman_active": true, "kinetic_energy": "Ag 84%"}, {"frequency_cm-1": 119, "symmetry": "Bu", "relative_intensity": null, "raman_active": false, "kinetic_energy": "Ag 94%"}, {"frequency_cm-1": 125, "symmetry": "Au (∥ c)", "relative_intensity": 4, "raman_active": false, "kinetic_energy": "Ag 92%"}, {"frequency_cm-1": 137, "symmetry": "Eg", "relative_intensity": null, "raman_active": true, "kinetic_energy": "Cu 82%, Ag 17%"}, {"frequency_cm-1": 142, "symmetry": "Eu (⊥ c)", "relative_intensity": 2, "raman_active": false, "kinetic_energy": "Cu 72%, Ag 22%", "motion": "bends CuS₂ groups"}, {"frequency_cm-1": 192, "symmetry": "Bg", "relative_intensity": null, "raman_active": true, "kinetic_energy": "S 81%, Ag 18%", "motion": "turns CuS₂ groups"}, {"frequency_cm-1": 207, "symmetry": "Ag", "relative_intensity": null, "raman_active": true, "kinetic_energy": "S 80%, Ag 19%", "motion": "turns CuS₂ groups"}, {"frequency_cm-1": 207, "symmetry": "Bu", "relative_intensity": null, "raman_active": false, "kinetic_energy": "S 87%", "motion": "turns CuS₂ groups"}, {"frequency_cm-1": 213, "symmetry": "Eu (⊥ c)", "relative_intensity": 100, "raman_active": false, "kinetic_energy": "S 80%, Ag 18%", "motion": "stretches Ag–S"}, {"frequency_cm-1": 213, "symmetry": "Eg", "relative_intensity": null, "raman_active": true, "kinetic_energy": "S 92%", "motion": "stretches Ag–S"}, {"frequency_cm-1": 234, "symmetry": "Au (∥ c)", "relative_intensity": 5, "raman_active": false, "kinetic_energy": "S 98%", "motion": "turns CuS₂ groups"}, {"frequency_cm-1": 243, "symmetry": "Ag", "relative_intensity": null, "raman_active": true, "kinetic_energy": "S 98%", "motion": "stretches Ag–S"}, {"frequency_cm-1": 257, "symmetry": "Bg", "relative_intensity": null, "raman_active": true, "kinetic_energy": "S 95%", "motion": "stretches Ag–S"}, {"frequency_cm-1": 259, "symmetry": "Eg", "relative_intensity": null, "raman_active": true, "kinetic_energy": "S 99%", "motion": "turns CuS₂ groups"}, {"frequency_cm-1": 270, "symmetry": "Au (∥ c)", "relative_intensity": 61, "raman_active": false, "kinetic_energy": "S 77%, Ag 23%", "motion": "stretches Ag–S"}, {"frequency_cm-1": 285, "symmetry": "Eu (⊥ c)", "relative_intensity": 3, "raman_active": false, "kinetic_energy": "S 74%, Ag 25%", "motion": "turns CuS₂ groups"}, {"frequency_cm-1": 294, "symmetry": "Au (∥ c)", "relative_intensity": 12, "raman_active": false, "kinetic_energy": "S 95%", "motion": "stretches Cu–S symmetrically"}, {"frequency_cm-1": 300, "symmetry": "Bu", "relative_intensity": null, "raman_active": false, "kinetic_energy": "S 82%, Ag 18%", "motion": "stretches Ag–S"}, {"frequency_cm-1": 301, "symmetry": "Bg", "relative_intensity": null, "raman_active": true, "kinetic_energy": "S 100%", "motion": "stretches Cu–S symmetrically"}, {"frequency_cm-1": 309, "symmetry": "Ag", "relative_intensity": null, "raman_active": true, "kinetic_energy": "S 99%", "motion": "stretches Cu–S symmetrically"}, {"frequency_cm-1": 314, "symmetry": "Bu", "relative_intensity": null, "raman_active": false, "kinetic_energy": "S 97%", "motion": "stretches Cu–S symmetrically"}, {"frequency_cm-1": 374, "symmetry": "Eg", "relative_intensity": null, "raman_active": true, "kinetic_energy": "S 52%, Cu 47%", "motion": "stretches Cu–S antisymmetrically"}, {"frequency_cm-1": 376, "symmetry": "Eu (⊥ c)", "relative_intensity": 41, "raman_active": false, "kinetic_energy": "S 53%, Cu 47%", "motion": "stretches Cu–S antisymmetrically"}]}, "structure": {"origin_choice": 2, "cell": {"a": 9.183, "c": 10.935}, "sites": [["Ag", "8c", 0, 0, 0], ["Ag", "16f", 0.1421, 0.0044, 0.5757], ["Cu", "8e", 0, 0.25, 0.4723], ["S", "16f", 0.0145, 0.4847, 0.7776]], "relaxed_in": "r²SCAN", "starting_structure": "a calculated one from the Materials Project"}, "ground_state": {"method": "r²SCAN", "program": "dft", "energy_above_hull_meV_per_atom": 13, "magnetic_order": "none"}, "notes_on_the_results": {"notes": ["The Born charges, as means over directions and each element's atoms, are 1.07 for Ag, 0.41 for Cu and −1.81 for S. A line's dipole needn't follow from the mean Born charges, since their principal values run from 0.68 to 1.40 for Ag and from 0.07 to 0.95 for Cu.", "The lowest vibration at Γ, at 2 cm⁻¹, is too near zero to tell whether the crystal would distort.", "The remaining notes are on the crystal's structure and ground state.", "The crystal's relaxation moved far from the starting structure."]}, "run_times": {"this_property": ["r²SCAN DFPT Γ-point phonons, permittivity and Born charges with their ground state (24 atoms, 4×4×4 k-mesh, further k-points of its own for the field's response): 2.7 min on 16 vCPUs (AMD EPYC).", "r²SCAN DFPT Γ-point phonons with their ground state (24 atoms, 192 k-points): 5.0 min on 16 vCPUs (AMD EPYC).", "Together these used 2.1 vCPU-hours."]}}